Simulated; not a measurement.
{"formula": "CaLa3Bi2", "space_group": "P-4m2", "property": "altermagnetism and spin splitting", "method": {"name": "r²SCAN+rVV10", "program": "dft", "known_error": "Its classing of a given order agreed with a second analysis for all 137 antiferromagnets in our tests, so it is as sure as the calculated order and structure."}, "notes": ["In the calculated order, spins are parallel out to 6.68 Å, and opposed in all of the La2–La2 pairs at 7.33 Å and in none at 7.92 Å. An element's sites are numbered as they come in the structure. The real crystal's pattern can be another.", "The values leave out spin–orbit coupling."], "caution": "The crystal's structure or ground state is in some doubt; see the notes after the results.", "structure": {"cell": {"a": 4.722, "c": 9.175}, "sites": [["Ca", "1a", 0, 0, 0], ["La", "1b", 0.5, 0.5, 0], ["La", "2g", 0, 0.5, 0.3556], ["Bi", "2g", 0, 0.5, 0.7242]], "relaxed_in": "r²SCAN+rVV10", "starting_structure": "a calculated one from the Alexandria database"}, "values": {"is_altermagnet": false, "largest_spin_moment_within_a_sphere_μB": 0.19}, "ground_state": {"method": "r²SCAN+rVV10", "program": "dft", "energy_above_hull_meV_per_atom": 83, "magnetic_order": "antiferromagnetic"}, "notes_on_the_results": {"notes": ["It isn't an altermagnet, since a translation takes one spin's atoms to the other's, which makes the two spins' bands the same at every k-point. None of the orders that were searched is one.", "The remaining notes are on the crystal's structure and ground state.", "Only some starts reach its moments, and DFT often gives such a metal moments that the real one lacks, so this one's may not be real."]}}